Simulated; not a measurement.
{"formula": "Mn3Al10", "space_group": "P6_3/mmc", "property": "electric field gradients and quadrupole couplings", "method": {"name": "r²SCAN", "program": "dft", "known_error": "In our tests on 74 crystals, none a known magnet or with a U, 83 quadrupole couplings lay typically 10% from the measured ones, but small ones can be far off, and in four salts with nearly degenerate d orbitals Fe's Mössbauer splittings were mostly 1.6 to 3 times too large."}, "notes": ["The gradients are for atoms at rest. Vzz is the tensor's principal value of largest size. A coupling is the size of eQVzz/h, for the isotope's tabulated quadrupole moment Q (Stone, IAEA, INDC(NDS)-0833, 2021). A site's number counts its element's sites in the structure's order.", "The gradients are those of the magnetic state, whose order, uneven filling of the orbitals or slight distortion can give a site a gradient or an asymmetry that the structure's symmetry forbids. Where it makes a site's atoms differ, the largest is given. An NQR line leaves out the hyperfine field of that order, which would split it.", "The remaining notes are on the crystal's structure and ground state.", "r²SCAN can give a metal moments that are too large, or that the real one lacks, and can choose the wrong order."], "caution": "Some of these results are doubtful; see the notes after them.", "structure": {"cell": {"a": 7.517, "c": 7.863}, "sites": [["Mn", "6h", 0.1173, 0.2346, 0.25], ["Al", "2a", 0, 0, 0], ["Al", "6h", 0.4574, 0.9148, 0.25], ["Al", "12k", 0.2041, 0.4082, 0.5632]], "relaxed_in": "r²SCAN", "starting_structure": "a calculated one from the Materials Project"}, "values": {"sites": {"Mn": {"Vzz_1e21_V_per_m2": -3.47, "asymmetry": 0.49, "isotope": "55Mn", "quadrupole_coupling_size_MHz": 27.7, "highest_NQR_line_MHz": 7.96}, "Al1": {"Vzz_1e21_V_per_m2": -4.03, "asymmetry": 0.0, "Vzz_axis": "along c", "isotope": "27Al", "quadrupole_coupling_size_MHz": 14.3, "highest_NQR_line_MHz": 4.29}, "Al2": {"Vzz_1e21_V_per_m2": -3.97, "asymmetry": 0.3, "Vzz_axis": "at right angles to c (towards a neighbouring Mn)", "isotope": "27Al", "quadrupole_coupling_size_MHz": 14.1, "highest_NQR_line_MHz": 4.15}, "Al3": {"Vzz_1e21_V_per_m2": 0.67, "asymmetry": 0.93, "Vzz_axis": "at right angles to c", "isotope": "27Al", "quadrupole_coupling_size_MHz": 2.36, "highest_NQR_line_MHz": 0.632}}}, "ground_state": {"method": "r²SCAN", "program": "dft", "energy_above_hull_meV_per_atom": 0, "magnetic_order": "antiferromagnetic"}, "notes_on_the_results": {"notes": ["By Löwdin's projections, Al1's p orbital along the axis of Vzz holds 0.97 electrons, and the two across it 0.72 each on average; Al2's p orbital along the axis of Vzz holds 0.86 electrons, and the two across it 0.68 each on average; Al3's p orbital along the axis of Vzz holds 0.69 electrons, and the two across it 0.74 each on average. These counts move charge from anions to cations, so they compare only between sites with like neighbours, and to about 0.03 electron. They can explain a change of tens of percent in a gradient, but no smaller one.", "At Mn, a coarser mesh of k-points may change the gradient by up to a quarter, or by 0.04 × 10²¹ V/m² where it is small.", "Where the asymmetry is near 1, Vzz's sign and axis say little."]}, "run_times": {"this_property": ["r²SCAN single point with electric field gradients, 2 runs (26 atoms, spin-polarised): 23 s (6×6×6 k-mesh) and 59 s (7×7×7 k-mesh) on 16 vCPUs (AMD EPYC).", "r²SCAN single point (26 atoms, 7×7×7 k-mesh, spin-polarised): 84 s on 16 vCPUs (AMD EPYC).", "Together these used 44 vCPU-minutes."]}}